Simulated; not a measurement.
{"formula": "HfZrMnCo", "space_group": "P4mm", "property": "plasma frequency and Fermi velocity", "method": {"name": "r²SCAN", "program": "The DFT code and BoltzTraP2 26.3.1", "known_error": "In our tests on 28 metals, its plasma frequencies missed the measured ones by 13% in the median and were mostly too high, most of all in the magnets Fe and FeSn, at 1.7 and 2.6 times the measured."}, "notes": ["BoltzTraP2 interpolated the bands from 156 irreducible k-points. The sums over the Fermi surface are at 300 K, without spin–orbit coupling. The plasma frequency is Drude's, unscreened. All electrons are taken to have one mean free path λ, which isn't calculated. Correlations that make electrons heavier are left out.", "These are the figures of the magnetic order that is given, and can change much with that order.", "The remaining notes are on the crystal's structure and ground state.", "r²SCAN puts the magnetic metals Cr, Fe and Co too low in energy beside many of their compounds, so one that has been made can seem unstable, most of all where that element is among its competing phases.", "r²SCAN can give a metal moments that are too large, or that the real one lacks, and can choose the wrong order."], "caution": "The crystal's structure or ground state is in some doubt; see the notes after the results.", "values": {"plasma_frequency_eV": 3.18, "rms_fermi_velocity_1e5_m_per_s": 3.01, "resistivity_times_mean_free_path_1e-16_ohm_m2": 16.1, "lowest_plasma_frequency_eV": 1.31, "highest_plasma_frequency_eV": 3.78, "resistivity_times_mean_free_path_along_best_axis_1e-16_ohm_m2": 11.5, "resistivity_times_mean_free_path_along_worst_axis_1e-16_ohm_m2": 78.2}, "structure": {"cell": {"a": 3.165, "c": 6.851}, "sites": [["Hf", "1a", 0, 0, 0], ["Zr", "1a", 0, 0, 0.5271], ["Mn", "1b", 0.5, 0.5, 0.2552], ["Co", "1b", 0.5, 0.5, 0.7746]], "relaxed_in": "r²SCAN", "starting_structure": "a calculated one from the Alexandria database"}, "ground_state": {"method": "r²SCAN", "program": "dft", "energy_above_hull_meV_per_atom": 94, "magnetic_order": "antiferromagnetic", "kind_of_order_is_decided_in_this_method": false}, "notes_on_the_results": {"notes": ["The plasma frequency is 3.78 eV in the ab plane and 1.31 along c, with a root mean square of 3.18. On their own k-mesh, these sums have 0.73 states per eV and atom at the Fermi level.", "The resistivity times λ is 11.5 × 10⁻¹⁶ Ω m² in the ab plane and 78.2 along c, with a harmonic mean of 16.1.", "The remaining notes are on the crystal's structure and ground state.", "The magnetic order is undecided, since the lowest states are too close to rank with confidence."]}, "run_times": {"this_property": ["r²SCAN single point with band energies, 3 runs (8 atoms, 1,734 k-points, spin-polarised): from 27 s (bands at 156 k-points) to 56 s (bands at 320 k-points) on 16 vCPUs (AMD EPYC), summing to 2.0 min.", "BoltzTraP2, band interpolation and Boltzmann transport, 2 runs (8 atoms, 12 bands): 5 s (70 irreducible k-points) and 5 s (156 irreducible k-points) on 4 vCPUs (AMD EPYC).", "Together these used 32 vCPU-minutes."]}}